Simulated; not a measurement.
{"step": "Ru(cymene)(chd)* → Ru(cyclo[C(C(CH3)2)CHCHC(CH3)CHCH])(chd)* + H*", "covered_by": "O*, 8 in the cell, or 5.0 a nm²", "abbreviations": {"cymene": "p-cymene, C10H14", "chd": "1,3-cyclohexadiene, C6H8"}, "face": "Ru(0001)", "about": "Part of a network of reactions for the thermal atomic layer deposition of Ru on itself. The slab was cut from the crystal at rev-vdW-DF2's lattice (a = 2.711, c = 4.276 Å), and is 6.4 Å thick, with its lowest 50% of atoms held. In rev-vdW-DF2's tests of this slab with Cl, CO and an adatom, a finer k-mesh than the energies' moved an energy of adsorption by up to 0.01 eV (0.5%), a wider cell (where the site was the same) by 0.01 eV (0.6%), and more held layers by 0.07 eV (3.3%), where the percentages are of those energies' mean size.", "method": "Plane-wave PAW DFT in our DFT code. rev-vdW-DF2 made the structures and vibrations, from starts that learned potentials proposed, and r²SCAN+rVV10, optB88-vdW and RPBE are single points on those structures. optB88-vdW is close kin to rev-vdW-DF2, so their agreement shows little. RPBE has no dispersion, so it binds large fragments too weakly, to the slab and to each other. A star marks what is adsorbed. Energies are electronic, with no zero-point energy unless they say so. PET-MAD ran with D3 dispersion. The slab is Ru100, with its lowest 50 atoms held, in a cell of 1.59 nm² by 27.5 Å, with a dipole correction. Its k-mesh is 2×2 shifted for structures and 3×3 shifted for energies, which are extrapolated from a Gaussian smearing of 0.2 eV. Each energy had a search for lower electronic states. rev-vdW-DF2's also tested for a magnet, and the other methods have spin only where it found one. In a bond or a structure the slab's atoms are marked (s) and the layer's (l), and z is from the slab's highest atom under the layer alone. Atoms count as bonded within 1.22 times the sum of their covalent radii plus 0.1 Å, and hollows of different stacking aren't told apart. Wavenumbers are with the slab held still, so by the reduced mass the stretch of a bond to one of its atoms is too low, by up to about half where that atom is much the lighter. The layer is held still too, so the stretch of a heavy atom's bond to one of its light atoms can be several times too low. The layer's copies are spectators, and whatever the equation names is added to them. Every structure has that same count, which stay whole on the slab but are arranged anew, and its energy is taken against the layer alone, as its own search arranged it, which needn't be the lowest way. What is added can squeeze the spectators into the rest of a small cell, which can cost more than on a wide face at this coverage. Only a metal atom that is added, bare or in a complex, may bond to spectators, and not if one of its ligands is their like. Any other bond to one counts as another species, and so as another step. Whether such a layer would form, or last at a process's temperature, isn't tested here. Each reactant and product is at its lowest found, in a cell of its own with the whole layer. But Ru(cymene)(chd)* was sought by landing the free molecule, so a lower form may lie behind a barrier. A path may pass through such a form, and the values still count from the given one.", "the_layer_alone_in_rev-vdW-DF2": {"copies_by_their_bonds": {"O to 3 Ru": 8}}, "search": "The learned potential PET-MAD began 18 scans and 40 guesses with the bonds half made, tried tops in 64 further arrangements of the spectators, and refined the lowest. DFT tried 3 of its lowest paths, and a lower one may exist. Moves between sites, of the spectators too, are taken to be faster than the step.", "known_errors": ["Against 15 barriers of small molecules on Ru, Rh, Ir and NiAl, derived from measurements (three are those of functionals that match molecular beams, one of them RPBE), the mean absolute error was 0.41 eV (46% of the mean size) in rev-vdW-DF2, 0.50 (55%) in r²SCAN+rVV10, 0.35 (39%) in optB88-vdW and 0.16 (18%) in RPBE. On average rev-vdW-DF2 put the 7 from the gas 0.56 eV (77%) too low, the 5 splittings on the surface 0.29 eV (31%) too low and the 3 recombinations 0.28 eV (22%) too high. In rev-vdW-DF2, 29 differences between them of over 0.2 eV (0.87 on average) were 58% off, and 86% had the right sign. So rev-vdW-DF2 missed our pass mark (0.2 eV and 25%, with differences under 50% off and 85% right in sign). RPBE met it. Trends between faces are barely tested. No measured case had a halogen, a precursor or a large ligand, or was on Mo or a silicide.", "In all 26 whole reactions that were checked against tabulated enthalpies (of metal halides, carbonyls and RuO₄), all four methods put the way from the gaseous precursor to the film too far uphill, by a mean 1.6 to 1.9 eV a molecule (47% to 57% of the mean size). Their spread doesn't show this error, and how it's shared among the steps is unknown.", "That check is of clean faces. Among spectators only two values were checked, water's binding among O on Ru and CO's barrier to burning among O on Rh (with 0.44 of a layer, against the measured 0.5), and the mean absolute error was 0.18 eV (20% of the mean size) in rev-vdW-DF2, 0.33 (37%) in r²SCAN+rVV10, 0.18 (21%) in optB88-vdW and 0.27 (30%) in RPBE. These are too few for a pass.", "A lower arrangement may exist. A fragment that is no step's reactant has seldom had such a start.", "Of 161 random states and tops on covered faces, a search twice as long from another seed found one lower by over 0.1 eV for 29 (18%), by 1.12 eV at most, and only a higher one for 25. It found one for 1 of the 2 that had none.", "In 14 random cases with no spin in the narrower cells, VASP's r²SCAN+rVV10 gave the saddles' heights over their two ends within 0.008 eV of this program's on average (1.0% of their mean size), and 0.04 eV at worst."], "outcome": "The top is a saddle that was converged on DFT's forces, with a negative curvature along its mode. DFT relaxations from its two sides gave the structures before and after it. Those could stop at 0.05 eV/Å, so either may be a shelf and no true minimum.", "top_above_the_reactants_eV": {"covered": {"rev-vdW-DF2": 0.49, "r²SCAN+rVV10": 0.37, "optB88-vdW": 0.81, "RPBE": 1.68, "range": "1.31 eV, 156% of their mean size (0.44 eV without RPBE)"}, "clean": {"rev-vdW-DF2": 0.25, "r²SCAN+rVV10": 0.25, "optB88-vdW": 0.34, "RPBE": 0.44}}, "top_above_the_free_molecule_eV": {"covered": {"rev-vdW-DF2": -0.99, "r²SCAN+rVV10": -1.45, "optB88-vdW": -0.88, "RPBE": 2.22, "range": "3.67 eV, 265% of their mean size (0.57 eV without RPBE)", "signs": "differ, but only by RPBE's"}, "clean": {"rev-vdW-DF2": -1.58, "r²SCAN+rVV10": -2.09, "optB88-vdW": -1.42, "RPBE": 1.48}}, "rise_of_the_top_from_the_clean_face_eV": {"rev-vdW-DF2": 0.59, "r²SCAN+rVV10": 0.64, "optB88-vdW": 0.54, "RPBE": 0.75, "range": "0.21 eV, 33% of their mean size (0.10 eV without RPBE)", "signs": "agree"}, "rates": {"about": "By transition-state theory, at kT/h over the highest in free energy of the top and the two sides, with no tunnelling, diffusion or count of equivalent paths. Where two fragments meet, a constant is per site, and is to be multiplied by both coverages. The adsorbate's atoms vibrate harmonically on a rigid slab, with imaginary modes and those under 50 cm⁻¹ raised to that, which understates the entropy of what is loosely bound. They leave out the layer's own vibrations and the entropy of its arrangements. The products apart have no energy here, so no rise to them is counted.", "°C": [200, 300, 400], "forward": {"rev-vdW-DF2_zero_point_change_to_the_top_eV": -0.19, "rev-vdW-DF2_prefactor_over_the_top_at_300_°C_per_s": "1.3e+12", "log10_rate_constant_per_s": {"rev-vdW-DF2": [8.8, 9.5, 9.9], "r²SCAN+rVV10": [10.1, 10.5, 10.9], "optB88-vdW": [5.4, 6.7, 7.6], "RPBE": [-3.9, -1.0, 1.0], "range": [14.0, 11.5, 9.9], "range_without_RPBE": [4.7, 3.8, 3.3]}}, "from_the_gas": {"about": "Of an ideal gas that is trapped at every collision, and then either leaves or takes this step, on 15 sites a nm². It assumes a free way to where the path begins, which may be a ready hole in the layer, so the real chance may be orders of magnitude lower.", "collisions_per_site_and_s_at_10_Pa": [4500.0, 4100.0, 3800.0], "log10_chance_per_collision_if_the_way_in_is_free": {"rev-vdW-DF2": [0.0, 0.0, 0.0], "r²SCAN+rVV10": [0.0, 0.0, 0.0], "optB88-vdW": [0.0, 0.0, 0.0], "RPBE": [-28.7, -24.7, -21.8], "range": [28.7, 24.7, 21.8], "range_without_RPBE": [0.0, 0.0, 0.0]}}}, "in_rev-vdW-DF2": {"apart": {"Ru(cymene)(chd)*": "C to 1 Ru; H to 1 Ru"}, "along_the_path": {"before": {"eV_against_the_top_on_the_structures_mesh": -0.37, "parting_C12–H13_Å": 1.15, "bonded": "C to 1 Ru (×3); H to 1 Ru"}, "top": {"eV_against_the_top_on_the_structures_mesh": 0.0, "parting_C12–H13_Å": 1.56, "bonded": "C to 1 Ru (×4); H to 1 Ru"}, "after": {"eV_against_the_top_on_the_structures_mesh": -0.3, "parting_C12–H13_Å": 2.23, "bonded": "C to 1 Ru (×4); H to 3 Ru"}}, "at_the_top": {"bonds_to_the_slab_Å": {"C6–Ru(s)": [2.36], "C9–Ru(s)": [2.25], "C12–Ru(s)": [2.44], "H13–Ru(s)": [1.69], "C22–Ru(s)": [2.26]}, "own_bonds_Å": {"Ru1–C6": 2.31, "C2–C6": 1.52, "Ru1–C7": 2.27, "C6–C7": 1.46, "Ru1–C9": 2.31, "C7–C9": 1.46, "Ru1–C11": 2.21, "C9–C11": 1.48, "C11–C12": 1.48, "C12–C14": 1.52, "C12–C18": 1.53, "Ru1–C22": 2.3, "C11–C22": 1.47, "Ru1–C24": 2.27, "C6–C24": 1.46, "C22–C24": 1.46, "Ru1–C26": 2.14, "Ru1–C28": 2.14, "C26–C28": 1.43, "Ru1–C30": 2.15, "C28–C30": 1.43, "C30–C32": 1.52, "C32–C35": 1.54, "Ru1–C38": 2.15, "C26–C38": 1.43, "C35–C38": 1.52}, "bader_charge_e": 0.0, "bader_charges_e": {"Ru1": 0.63, "C2": 0.04, "C6": -0.14, "C7": -0.15, "C9": -0.18, "C11": -0.08, "C12": -0.06, "C14": 0.02, "C18": 0.02, "C22": -0.18, "C24": -0.15, "C26": -0.1, "C28": -0.1, "C30": -0.1, "C32": 0.05, "C35": 0.05, "C38": -0.1}, "work_function_eV": {"the_layer_alone": 5.69, "with_it": 4.25}, "wavenumbers_cm-1": "849i 34 51 55 58 83 88 104 146 156 158 164 191 204 228 235 238 249 271 278 291 335 354 365 378 382 413 417 431 454 460 479 506 520 544 560 571 606 640 736 781 808 823 829 831 842 861 862 876 878 892 919 921 929 939 984 986 996 1004 1009 1037 1040 1049 1053 1097 1099 1123 1126 1133 1159 1218 1221 1237 1238 1261 1280 1297 1310 1342 1349 1355 1367 1382 1384 1398 1413 1415 1416 1421 1430 1436 1437 1450 1451 1454 1753 2905 2917 2926 2934 2952 2963 2968 2993 3001 3014 3017 3020 3026 3028 3032 3033 3036 3068 3081 3086 3090", "to_the_nearest_spectators_Å": ["H23–O(l) 2.44", "H10–O(l) 2.46", "H3–O(l) 2.74"], "structure_Å": "Ru1 0.00 0.00 3.98; C2 2.59 -1.43 2.96; H3 3.53 -0.96 2.64; H4 2.53 -1.36 4.05; H5 2.65 -2.49 2.69; C6 1.39 -0.77 2.30; C7 0.11 -1.47 2.25; H8 0.10 -2.55 2.44; C9 -1.17 -0.79 2.16; H10 -2.05 -1.38 2.42; C11 -1.24 0.67 2.28; C12 -2.53 1.38 2.42; H13 -3.50 1.79 1.26; C14 -2.45 2.76 3.06; H15 -3.43 3.27 3.00; H16 -1.71 3.43 2.59; H17 -2.19 2.65 4.13; C18 -3.64 0.57 3.09; H19 -3.35 0.38 4.14; H20 -3.83 -0.40 2.60; H21 -4.58 1.13 3.08; C22 0.04 1.40 2.16; H23 0.07 2.46 2.41; C24 1.30 0.68 2.25; H25 2.21 1.26 2.43; C26 -0.38 1.05 5.80; H27 -0.90 2.01 5.81; C28 -1.08 -0.19 5.82; H29 -2.17 -0.22 5.84; C30 -0.26 -1.35 5.64; H31 -0.78 -2.29 5.45; C32 1.06 -1.47 6.38; H33 0.87 -1.82 7.41; H34 1.67 -2.26 5.91; C35 1.82 -0.13 6.38; H36 2.82 -0.24 5.93; H37 1.99 0.23 7.41; C38 1.04 0.93 5.62; H39 1.59 1.86 5.41; Ru(s) 1.60 -0.94 -0.05; Ru(s) -1.08 -0.97 -0.08; Ru(s) -2.46 1.40 -0.02; Ru(s) 0.29 1.39 -0.09; O(l) 0.20 4.55 1.14; O(l) -3.86 -2.47 1.16; O(l) 5.74 -0.21 1.20"}}, "notes": ["In RPBE the reactant lies above the free molecule at this structure, so barriers and rates from that state mean little there."], "doubts": ["The barrier to getting through the layer from the gas has no estimate here, and may be what limits this step."], "run_times": ["a search for a fragment's layers with the learned potential PET-MAD (137 atoms): 3,325 s on 16 vCPUs (AMD EPYC).", "anneals by molecular dynamics, and relaxations with a learned potential, and not DFT (108 atoms): 91 s on one shared H100.", "relaxations with a learned potential, and not DFT (108 atoms): 1 s on one shared H100.", "rev-vdW-DF2 relaxation of a slab in our DFT code, 4 runs (108 atoms): 76 to 169 s each on 16 vCPUs (AMD EPYC).", "rev-vdW-DF2 single point on a slab in our DFT code, with a search for lower electronic states, 4 runs (108 to 147 atoms): 48 to 4,089 s each on 16 vCPUs (AMD EPYC, Intel Xeon).", "a search for a fragment's poses with the learned potential PET-MAD (139 atoms): 688 s on 16 vCPUs (AMD EPYC).", "a search for a step's saddles with the learned potential PET-MAD, 2 runs (139 to 147 atoms): 743 to 1,406 s each on 16 vCPUs (AMD EPYC, Intel Xeon).", "a search for a fragment's poses among spectators with the learned potential PET-MAD (147 atoms): 598 s on 16 vCPUs (Intel Xeon).", "rev-vdW-DF2 search for a saddle and its ends in our DFT code, with the learned potential PET-MAD choosing the steps (147 atoms): 2,533 s on 16 vCPUs (AMD EPYC).", "r²SCAN+rVV10 single point on a slab in our DFT code, with a search for lower electronic states, 2 runs (108 to 147 atoms): 284 to 618 s each on 16 vCPUs (AMD EPYC, Intel Xeon).", "optB88-vdW single point on a slab in our DFT code, with a search for lower electronic states, 2 runs (108 to 147 atoms): 93 to 282 s each on 16 vCPUs (AMD EPYC, Intel Xeon).", "RPBE single point on a slab in our DFT code, with a search for lower electronic states, 2 runs (108 to 147 atoms): 75 to 119 s each on 16 vCPUs (AMD EPYC).", "rev-vdW-DF2 force constants of an adsorbate by finite differences in our DFT code, 7 runs (147 atoms): 1,110 to 3,010 s each on 16 vCPUs (AMD EPYC, Intel Xeon)."]}